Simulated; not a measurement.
{"step": "Ru(C2H5)Cl(CO)3* → RuCl(CO)3* + C2H5*", "face": "RuAl(110)", "about": "Part of a network of reactions for the thermal atomic layer deposition of RuAl on itself. The slab was cut from the crystal at rev-vdW-DF2's lattice (a = 2.993 Å), and is 6.3 Å thick, with its lowest 50% of atoms held and Al and Ru outermost. In rev-vdW-DF2 its surface energy is 42% above that of the lowest face that was tried, (100), at chemical potentials midway between those of the film's equilibria with its two neighbouring solids. In rev-vdW-DF2's tests of this slab with Cl, CO and an adatom, a finer k-mesh than the energies' moved an energy of adsorption by up to 0.007 eV (0.4%), a wider cell (where the site was the same) by 0.01 eV (0.6%), and more held layers by 0.05 eV (2.7%), where the percentages are of those energies' mean size. The clean slab has no moment in rev-vdW-DF2, but r²SCAN+rVV10 has a magnetic state that is 1 meV an atom lower, which isn't used.", "method": "Plane-wave PAW DFT in our DFT code. rev-vdW-DF2 made the structures and vibrations, from starts that learned potentials proposed, and r²SCAN+rVV10, optB88-vdW and RPBE are single points on those structures. optB88-vdW is close kin to rev-vdW-DF2, so their agreement shows little, and RPBE has no dispersion, so it binds large fragments too weakly. A star marks what is adsorbed. Each fragment is alone in its cell on a clean face, where a film that grows is crowded and rough. Energies are electronic, with no zero-point energy unless they say so. The slab is Al56Ru56, with its lowest 56 atoms held, in a cell of 1.77 nm² by 25 Å, with a dipole correction. Its k-mesh is 2×2 shifted for structures and 3×3 shifted for energies, which are extrapolated from a Gaussian smearing of 0.2 eV. Each energy had a search for lower electronic states. rev-vdW-DF2's also tested for a magnet, and the other methods have spin only where it found one. Wavenumbers are with the slab held still, so by the reduced mass the stretch of a bond to one of its atoms is too low, by up to about half where that atom is much the lighter. Reactants and products are each at their lowest found, and apart, from runs that aren't among those timed here. Atoms count as bonded within 1.22 times the sum of their covalent radii plus 0.1 Å, and hollows of different stacking aren't told apart.", "search": "The learned potential PET-MAD began 18 scans and 40 guesses with the bonds half made, and refined the lowest, which it also tried at 24 other places. Another learned potential climbed from 32 copies of the lowest tops. DFT tried 2 of the lowest paths, and a lower one may exist. Moves between sites and conformers are taken to be faster than the step. One calculator jumped between all these structures, which is the likely cause of any warning on its trajectory's energy.", "known_errors": ["Against 15 barriers of small molecules on Ru, Rh, Ir and NiAl, derived from measurements (three are those of functionals that match molecular beams, one of them RPBE), the mean absolute error was 0.41 eV (46% of the mean size) in rev-vdW-DF2, 0.50 (55%) in r²SCAN+rVV10, 0.35 (39%) in optB88-vdW and 0.16 (18%) in RPBE. On average rev-vdW-DF2 put the 7 from the gas 0.56 eV (77%) too low, the 5 splittings on the surface 0.29 eV (31%) too low and the 3 recombinations 0.28 eV (22%) too high. In rev-vdW-DF2, 29 differences between them of over 0.2 eV (0.87 on average) were 58% off, and 86% had the right sign. So rev-vdW-DF2 missed our pass mark (0.2 eV and 25%, with differences under 50% off and 85% right in sign). RPBE met it. Trends between faces are barely tested. No measured case had a halogen, a precursor or a large ligand, or was on Mo or a silicide.", "In all 26 whole reactions that were checked against tabulated enthalpies (of metal halides, carbonyls and RuO₄), all four methods put the way from the gaseous precursor to the film too far uphill, by a mean 1.6 to 1.9 eV a molecule (47% to 57% of the mean size). Their spread doesn't show this error, and how it's shared among the steps is unknown.", "A random 162 steps were searched again on PET-MAD alone, about three times as hard and from another seed. In rev-vdW-DF2 its top was over 0.1 eV lower (about 14% of a typical barrier) in 24, and that much higher in 11. Only 10 of the lower ones were converged saddles that lead to the products, and those were at most 0.5 eV lower.", "As a test of the program alone, VASP made r²SCAN+rVV10 single points on the same structures for 1099 steps of smaller fragments without spin. Its barriers differed from our DFT code's by a mean 0.004 eV (0.6% of their mean size), and by at most 0.03."], "outcome": "The top is a saddle that was converged on DFT's forces, with a negative curvature along its mode. DFT relaxations from its two sides gave the structures before and after it. Those could stop at 0.05 eV/Å, so either may be a shelf and no true minimum.", "top_above_the_reactants_eV": {"r²SCAN+rVV10": 1.74, "optB88-vdW": 1.6, "RPBE": 1.69}, "reaction_energy_eV": {"rev-vdW-DF2": -0.23, "r²SCAN+rVV10": -0.37, "optB88-vdW": -0.06, "RPBE": 0.02, "range": "0.39 eV, 229% of their mean size (0.31 eV without RPBE)", "signs": "too near zero to tell"}, "rates": {"about": "By transition-state theory, at kT/h over the highest in free energy of the top and the two sides, with no tunnelling, diffusion or count of equivalent paths. Where two fragments meet, a constant is per site, and is to be multiplied by both coverages. The adsorbate's atoms vibrate harmonically on a rigid slab, with imaginary modes and those under 50 cm⁻¹ raised to that, which understates the entropy of what is loosely bound.", "°C": [200, 300, 400], "forward": {"rev-vdW-DF2_zero_point_change_to_the_top_eV": -0.06, "rev-vdW-DF2_prefactor_over_the_top_at_300_°C_per_s": "9.4e+12", "log10_rate_constant_per_s": {"rev-vdW-DF2": [-3.6, -0.7, 1.4], "r²SCAN+rVV10": [-4.9, -1.8, 0.5], "optB88-vdW": [-3.4, -0.5, 1.5], "RPBE": [-4.4, -1.3, 0.9], "range": [1.5, 1.3, 1.0], "range_without_RPBE": [1.5, 1.3, 1.0]}}, "backward": {"rev-vdW-DF2_zero_point_change_to_the_top_eV": 0.03, "rev-vdW-DF2_prefactor_over_the_top_at_300_°C_per_s": "4.8e+13", "log10_rate_constant_per_s": {"rev-vdW-DF2": [-6.4, -2.8, -0.3], "r²SCAN+rVV10": [-9.2, -5.1, -2.3], "optB88-vdW": [-4.5, -1.2, 1.1], "RPBE": [-4.5, -1.2, 1.0], "range": [4.7, 3.9, 3.4], "range_without_RPBE": [4.7, 3.9, 3.4]}}}, "in_rev-vdW-DF2": {"apart": {"Ru(C2H5)Cl(CO)3*": "Ru to 2 Al and 2 Ru; C to 1 Al and 2 Ru (×3); O to 1 Ru (×2); Cl to 2 Ru", "RuCl(CO)3*": "Ru to 2 Al and 2 Ru; C to 1 Al and 2 Ru (×3); O to 1 Ru (×2); Cl to 2 Ru", "C2H5*": "C to 1 Al and 2 Ru; H to 1 Ru (×2); C to 1 Ru"}, "along_the_path": {"before": {"eV_against_the_top_on_the_structures_mesh": -1.5, "parting_Ru1–C2_Å": 2.15, "bonded": "Ru to 2 Al and 2 Ru; C to 1 Al and 2 Ru (×3); O to 1 Ru (×2); Cl to 2 Ru"}, "top": {"eV_against_the_top_on_the_structures_mesh": 0.0, "parting_Ru1–C2_Å": 3.14, "bonded": "Ru to 2 Al and 2 Ru; C to 1 Al and 2 Ru (×3); O to 1 Ru (×2); Cl to 2 Ru"}, "after": {"eV_against_the_top_on_the_structures_mesh": -1.06, "parting_Ru1–C2_Å": 3.7, "bonded": "Ru to 2 Al and 2 Ru; C to 1 Ru; H to 1 Ru; C to 1 Al and 2 Ru (×3); O to 1 Ru (×2); Cl to 1 Ru"}}, "at_the_top": {"bonds_to_the_slab_Å": {"Ru1–Al(s)": [2.54, 2.55], "Ru1–Ru(s)": [2.67, 2.83], "C9–Ru(s)": [1.98, 2.08], "C9–Al(s)": [2.42], "C11–Ru(s)": [2.13, 2.16], "C11–Al(s)": [2.24], "O12–Ru(s)": [2.24], "C13–Ru(s)": [2.09, 2.26], "C13–Al(s)": [2.31], "O14–Ru(s)": [2.2], "Cl15–Ru(s)": [2.51, 2.57]}, "own_bonds_Å": {"C2–C5": 1.48, "Ru1–C9": 2.51, "Ru1–O10": 2.26, "C9–O10": 1.24, "Ru1–C11": 2.02, "C11–O12": 1.25, "Ru1–C13": 2.0, "C13–O14": 1.25, "Ru1–Cl15": 2.58}, "bader_charge_e": -2.49, "bader_charges_e": {"Ru1": 0.14, "C2": -0.08, "C5": 0.03, "C9": 0.39, "O10": -1.09, "C11": 0.25, "O12": -1.05, "C13": 0.27, "O14": -1.07, "Cl15": -0.48}, "work_function_eV": {"clean": 4.91, "with_it": 4.87}, "d_band_centre_of_the_bonded_atoms_when_clean_eV": -0.83, "largest_move_of_a_slab_atom_Å": 0.32, "wavenumbers_cm-1": "122i 68 85 95 109 117 135 154 164 178 179 190 196 230 244 273 286 305 327 334 373 382 394 416 444 469 472 585 770 818 922 1075 1177 1329 1391 1405 1429 1432 1454 1487 2855 2956 3039 3053 3147", "structure_Å": "Ru1 0.00 0.00 1.88; C2 1.57 -2.25 3.41; H3 2.54 -2.29 2.90; H4 1.42 -1.34 3.99; C5 0.96 -3.51 3.87; H6 1.55 -3.86 4.74; H7 1.01 -4.32 3.12; H8 -0.07 -3.39 4.21; C9 0.18 2.47 1.47; O10 0.33 2.10 2.64; C11 1.97 -0.23 1.52; O12 2.97 0.02 2.23; C13 -0.40 -1.94 1.58; O14 -1.14 -2.76 2.16; Cl15 -2.48 0.67 2.18; Al(s) -1.32 -0.75 -0.17; Al(s) 1.14 0.98 -0.17; Ru(s) -1.33 1.85 0.19; Ru(s) 1.20 -1.75 0.25; Ru(s) 1.10 3.55 0.09; Ru(s) 3.55 0.05 0.07; Ru(s) -1.28 -3.34 0.05; Ru(s) -3.72 0.13 0.07"}}, "notes": ["Whatever has over nine atoms other than H is in a wider cell than the rest. Each energy is taken against its own cell's clean slab."], "doubts": ["Some of these results are doubtful; see the notes after them."], "notes_on_the_results": {"doubts": ["Ru(C2H5)Cl(CO)3* has a ligand that touches its Ru only by another atom than the usual C, which is 2.55 Å away."]}, "run_times": ["a search for a fragment's poses with the learned potential PET-MAD (127 atoms): 1,232 s on 16 vCPUs (AMD EPYC).", "a search for a step's saddles with the learned potential PET-MAD (127 atoms): 2,812 s on 16 vCPUs (Intel Xeon).", "rev-vdW-DF2 search for a saddle and its ends in our DFT code, with the learned potential PET-MAD choosing the steps, 2 runs (127 atoms): 1,152 to 4,832 s each on 16 vCPUs (AMD EPYC, Intel Xeon).", "rev-vdW-DF2 relaxation of a slab in our DFT code (112 atoms): 59 s on 16 vCPUs (Intel Xeon).", "rev-vdW-DF2 single point on a slab in our DFT code, with a search for lower electronic states, 3 runs (112 to 127 atoms): 43 to 1,091 s each on 16 vCPUs (AMD EPYC, Intel Xeon).", "r²SCAN+rVV10 single point on a slab in our DFT code, with a search for lower electronic states, 2 runs (112 to 127 atoms): 177 to 258 s each on 16 vCPUs (AMD EPYC).", "optB88-vdW single point on a slab in our DFT code, with a search for lower electronic states, 2 runs (112 to 127 atoms): 302 to 360 s each on 16 vCPUs (Intel Xeon).", "RPBE single point on a slab in our DFT code, with a search for lower electronic states, 2 runs (112 to 127 atoms): 69 to 106 s each on 16 vCPUs (AMD EPYC, Intel Xeon).", "searches for saddles and their ends with a learned potential, and not DFT (127 atoms): 53 s on one shared H100.", "rev-vdW-DF2 force constants of an adsorbate by finite differences in our DFT code, 3 runs (127 atoms): 831 to 2,369 s each on 16 vCPUs (AMD EPYC, Intel Xeon)."]}